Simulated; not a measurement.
{"formula": "Ba3Si4P6", "space_group": "P2_1/m", "property": "phonon spectrum", "method": {"name": "harmonic phonons by finite displacements in r²SCAN", "program": "The DFT code for the forces and phonopy 4.13 for the interpolation, with our own scripts for the force constants and sums", "known_error": "In our tests of r²SCAN on insulators without moments, the highest optical frequency at Γ, without any longitudinal shift, was typically 1.3% from the measured one (91 crystals) and the entropy at 298 K 1.2% (62), with nine in ten within about 6 and 4%, but one soft polar mode was 30% too low."}, "notes": ["The force constants are from frozen waves at 8 distinct wavevectors, on a superlattice that is at least 14 Å across.", "The LO–TO splitting is from Born charges and ε∞ found by perturbation theory with r²SCAN.", "The optical frequencies at Γ are without the shift of the longitudinal modes.", "The sums over the modes are given whether or not the crystal survives to each temperature, and leave out anharmonicity and thermal expansion.", "An instability between the calculated wavevectors could be missed, as could a weak one to a uniform strain.", "The Debye temperature is that of a Debye spectrum with the same mean frequency, and can lie far from the usual one, which rests on the sound waves.", "The dispersion's lines are in the reciprocal axes of the conventional cell, and run from Γ up to the wave that doubles the primitive cell. A point with * is interpolated, which is least sure for the lowest branches, and can make a real mode imaginary. At ζ = 0 the longitudinal modes have their shift for that direction.", "Wavevectors q are in the reciprocal axes of the conventional cell."], "values": {"has_imaginary_modes": false, "highest_frequency_cm-1": 502, "optical_frequencies_at_gamma_cm-1": [21, 36, 37, 49, 51, 62, 65, 67, 69, 72, 79, 81, 82, 94, 99, 103, 107, 108, 113, 113, 116, 123, 123, 134, 149, 151, 163, 164, 169, 172, 190, 191, 193, 194, 203, 203, 206, 214, 217, 234, 240, 240, 242, 243, 246, 259, 284, 298, 298, 344, 344, 348, 353, 371, 382, 387, 391, 394, 403, 420, 422, 424, 434, 439, 441, 452, 467, 468, 476, 477, 477, 486, 487, 488, 499], "highest_longitudinal_frequency_at_gamma_cm-1": 502, "frequencies_at_zone_boundary_cm-1": {"q = (0, 0, 1/2)": [25, 35, 35, 40, 42, 49, 54, 58, 59, 62, 66, 70, 72, 73, 78, 79, 85, 94, 103, 106, 109, 110, 113, 116, 117, 125, 135, 150, 151, 165, 170, 171, 177, 189, 190, 193, 200, 202, 203, 206, 214, 216, 235, 239, 241, 243, 246, 246, 259, 288, 298, 299, 343, 345, 350, 351, 371, 382, 388, 391, 394, 403, 421, 424, 426, 434, 439, 441, 452, 466, 468, 477, 477, 477, 487, 487, 499, 502], "q = (1/2, 0, 1/2)": [33, 40, 43, 45, 50, 54, 57, 59, 60, 70, 73, 74, 81, 82, 82, 85, 88, 96, 96, 97, 101, 107, 108, 120, 122, 154, 157, 158, 159, 161, 166, 169, 175, 182, 188, 195, 201, 210, 212, 212, 227, 227, 235, 236, 239, 240, 251, 252, 254, 265, 281, 294, 330, 330, 336, 338, 367, 394, 396, 397, 408, 409, 425, 434, 435, 440, 440, 446, 448, 451, 451, 464, 476, 478, 483, 486, 489, 491], "q = (1/2, 0, 0)": [36, 36, 42, 47, 50, 54, 62, 64, 64, 71, 73, 77, 77, 82, 84, 85, 92, 93, 95, 97, 101, 107, 107, 116, 120, 156, 156, 158, 159, 161, 166, 172, 172, 181, 188, 196, 200, 210, 210, 212, 227, 231, 235, 236, 239, 239, 250, 252, 254, 264, 284, 294, 328, 332, 335, 339, 367, 394, 395, 398, 409, 414, 417, 435, 437, 440, 442, 445, 449, 451, 452, 463, 476, 478, 486, 486, 486, 490], "q = (0, 1/2, 0)": [42, 42, 51, 51, 53, 53, 62, 62, 63, 63, 70, 70, 81, 81, 91, 91, 96, 96, 106, 106, 109, 109, 115, 115, 138, 138, 146, 146, 149, 149, 170, 170, 190, 190, 198, 198, 200, 200, 203, 203, 216, 216, 233, 233, 237, 237, 244, 244, 277, 277, 303, 303, 342, 342, 347, 347, 378, 378, 391, 391, 396, 396, 418, 418, 424, 424, 440, 440, 466, 466, 474, 474, 482, 482, 486, 486, 488, 488], "q = (0, 1/2, 1/2)": [43, 43, 46, 46, 53, 53, 62, 62, 66, 66, 70, 70, 81, 81, 87, 87, 101, 101, 105, 105, 108, 108, 115, 115, 139, 139, 146, 146, 150, 150, 170, 170, 187, 187, 197, 197, 200, 200, 203, 203, 216, 216, 233, 233, 237, 237, 244, 244, 278, 278, 303, 303, 342, 342, 348, 348, 378, 378, 391, 391, 396, 396, 418, 418, 425, 425, 440, 440, 466, 466, 471, 471, 482, 482, 487, 487, 488, 488], "q = (1/2, 1/2, 0)": [45, 45, 50, 50, 64, 64, 68, 68, 71, 71, 79, 79, 82, 82, 90, 90, 95, 95, 98, 98, 102, 102, 135, 135, 140, 140, 144, 144, 166, 166, 178, 178, 180, 180, 192, 192, 201, 201, 223, 223, 224, 224, 232, 232, 236, 236, 250, 250, 260, 260, 297, 297, 327, 327, 334, 334, 383, 383, 395, 395, 410, 410, 419, 419, 437, 437, 440, 440, 443, 443, 464, 464, 474, 474, 482, 482, 493, 493], "q = (1/2, 1/2, 1/2)": [45, 45, 50, 50, 63, 63, 67, 67, 72, 72, 81, 81, 82, 82, 89, 89, 97, 97, 99, 99, 101, 101, 135, 135, 139, 139, 144, 144, 166, 166, 178, 178, 180, 180, 192, 192, 201, 201, 223, 223, 224, 224, 232, 232, 236, 236, 250, 250, 261, 261, 297, 297, 327, 327, 334, 334, 383, 383, 395, 395, 411, 411, 419, 419, 438, 438, 440, 440, 442, 442, 464, 464, 474, 474, 482, 482, 494, 494]}, "dispersion_cm-1": {"(ζ, 0, 0)": {"ζ = 0": [0, 0, 0, 21, 37, 37, 49, 51, 62, 65, 68, 69, 71, 79, 81, 82, 94, 103, 103, 107, 108, 113, 116, 122, 123, 124, 134, 150, 151, 163, 164, 169, 172, 190, 191, 193, 194, 203, 203, 211, 214, 217, 234, 240, 240, 243, 243, 246, 259, 284, 297, 299, 344, 344, 348, 353, 371, 382, 387, 394, 402, 403, 421, 422, 434, 439, 440, 441, 452, 467, 476, 477, 477, 481, 487, 487, 488, 499], "ζ = 1/4*": [25, 35, 37, 39, 42, 48, 53, 58, 62, 64, 70, 71, 76, 78, 81, 82, 90, 97, 99, 102, 108, 110, 112, 115, 123, 146, 149, 153, 157, 162, 162, 165, 171, 188, 190, 193, 197, 206, 212, 213, 214, 222, 234, 239, 240, 240, 243, 248, 256, 281, 293, 296, 330, 334, 342, 347, 369, 391, 394, 399, 405, 406, 414, 427, 435, 438, 440, 441, 452, 465, 468, 475, 477, 480, 484, 487, 488, 489], "ζ = 1/2": [36, 36, 42, 47, 50, 54, 62, 64, 64, 71, 73, 77, 77, 82, 84, 85, 92, 93, 95, 97, 101, 107, 107, 116, 120, 156, 156, 158, 159, 161, 166, 172, 172, 181, 188, 196, 200, 210, 210, 212, 227, 231, 235, 236, 239, 239, 250, 252, 254, 264, 284, 294, 328, 332, 335, 339, 367, 394, 395, 398, 409, 414, 417, 435, 437, 440, 442, 445, 449, 451, 452, 463, 476, 478, 486, 486, 486, 490]}, "(0, ζ, 0)": {"ζ = 0": [0, 0, 0, 35, 37, 49, 51, 57, 62, 67, 68, 69, 71, 79, 81, 82, 94, 99, 106, 107, 108, 113, 113, 123, 123, 125, 134, 149, 151, 163, 164, 169, 172, 190, 191, 193, 194, 203, 203, 206, 217, 223, 234, 240, 240, 242, 243, 246, 259, 283, 297, 299, 344, 344, 348, 353, 371, 382, 387, 391, 394, 403, 420, 422, 424, 434, 439, 441, 467, 468, 471, 476, 477, 477, 486, 487, 487, 499], "ζ = 1/4*": [30, 30, 39, 40, 50, 53, 54, 59, 66, 67, 68, 69, 71, 82, 84, 86, 93, 101, 107, 107, 110, 111, 113, 116, 128, 132, 144, 145, 151, 162, 162, 168, 182, 190, 193, 196, 196, 202, 205, 208, 212, 217, 236, 237, 238, 239, 244, 245, 268, 282, 299, 302, 342, 343, 347, 351, 374, 381, 388, 391, 393, 402, 420, 420, 422, 433, 437, 441, 467, 470, 470, 473, 478, 484, 484, 486, 488, 494], "ζ = 1/2": [42, 42, 51, 51, 53, 53, 62, 62, 63, 63, 70, 70, 81, 81, 91, 91, 96, 96, 106, 106, 109, 109, 115, 115, 138, 138, 146, 146, 149, 149, 170, 170, 190, 190, 198, 198, 200, 200, 203, 203, 216, 216, 233, 233, 237, 237, 244, 244, 277, 277, 303, 303, 342, 342, 347, 347, 378, 378, 391, 391, 396, 396, 418, 418, 424, 424, 440, 440, 466, 466, 474, 474, 482, 482, 486, 486, 488, 488]}, "(0, 0, ζ)": {"ζ = 0": [0, 0, 0, 21, 37, 37, 49, 51, 62, 65, 67, 69, 72, 79, 81, 82, 95, 99, 103, 107, 108, 113, 113, 116, 123, 134, 142, 149, 151, 163, 164, 169, 172, 190, 191, 193, 202, 203, 203, 206, 214, 217, 234, 240, 240, 243, 245, 246, 259, 288, 297, 299, 344, 344, 348, 354, 371, 382, 388, 392, 394, 403, 422, 423, 426, 434, 439, 441, 452, 467, 468, 476, 477, 477, 487, 487, 499, 502], "ζ = 1/4*": [17, 26, 31, 36, 38, 39, 47, 51, 61, 64, 64, 70, 72, 78, 79, 81, 93, 97, 103, 107, 108, 112, 113, 116, 124, 128, 135, 149, 151, 164, 169, 170, 173, 189, 190, 193, 201, 203, 203, 206, 214, 217, 234, 240, 241, 243, 245, 246, 259, 288, 298, 299, 343, 345, 349, 353, 371, 382, 388, 391, 394, 403, 421, 424, 426, 434, 439, 441, 452, 467, 468, 477, 477, 477, 487, 487, 499, 502], "ζ = 1/2": [25, 35, 35, 40, 42, 49, 54, 58, 59, 62, 66, 70, 72, 73, 78, 79, 85, 94, 103, 106, 109, 110, 113, 116, 117, 125, 135, 150, 151, 165, 170, 171, 177, 189, 190, 193, 200, 202, 203, 206, 214, 216, 235, 239, 241, 243, 246, 246, 259, 288, 298, 299, 343, 345, 350, 351, 371, 382, 388, 391, 394, 403, 421, 424, 426, 434, 439, 441, 452, 466, 468, 477, 477, 477, 487, 487, 499, 502]}}, "density_of_states": {"bin_width_cm-1": 40, "percent_of_modes": [2, 15, 13, 7, 10, 11, 5, 3, 5, 6, 8, 9, 5]}, "mean_frequency_cm-1": 240, "mean_frequency_by_element_cm-1": {"Ba": 77, "Si": 331, "P": 260}, "debye_temperature_of_the_mean_frequency_K": 460, "widest_gap_cm-1": 23, "branch_groups": [{"branches": 52, "range_cm-1": [0, 303], "kinetic_energy_percent": {"P": 45, "Ba": 35, "Si": 20}}, {"branches": 4, "range_cm-1": [326, 354], "kinetic_energy_percent": {"P": 94}}, {"branches": 22, "range_cm-1": [367, 502], "kinetic_energy_percent": {"Si": 60, "P": 40}}], "zero_point_energy_meV_per_atom": 44.6, "vibrational_free_energy_meV_per_atom": {"50 K": 44, "100 K": 40, "200 K": 24, "298 K": -2, "600 K": -120, "1000 K": -336}, "vibrational_entropy_J_per_K_mol_atoms": {"50 K": 3.8, "100 K": 10.1, "200 K": 20.9, "298 K": 29.1, "600 K": 45.2, "1000 K": 57.7}, "isochoric_heat_capacity_J_per_K_mol_atoms": {"50 K": 6.3, "100 K": 12.2, "200 K": 18.9, "298 K": 21.7, "600 K": 24.0, "1000 K": 24.6}, "isochoric_specific_heat_at_298_K_J_per_g_K": 0.397, "mean_on_site_force_constant_N_per_m": {"Ba": 59, "Si": 213, "P": 151}, "rms_displacement_along_one_axis_at_298_K_Å": {"Ba": 0.119, "Si": 0.086, "P": 0.1}, "rms_displacement_along_one_axis_at_0_K_Å": {"Ba": 0.043, "Si": 0.049, "P": 0.053}, "rms_displacement_by_axis_at_298_K_Å": {"Ba": {"a": 0.103, "b": 0.144, "c": 0.105}, "Si": {"a": 0.081, "b": 0.093, "c": 0.083}, "P": {"a": 0.083, "b": 0.12, "c": 0.094}}}, "structure": {"cell": {"a": 7.548, "b": 7.334, "c": 11.597, "beta": 99.36}, "sites": [["Ba", "2e", 0.0016, 0.25, 0.0062], ["Ba", "2e", 0.4124, 0.25, 0.6481], ["Ba", "2e", 0.9083, 0.25, 0.6371], ["Si", "2e", 0.3228, 0.25, 0.2974], ["Si", "2e", 0.8261, 0.25, 0.2974], ["Si", "4f", 0.4773, 0.5785, 0.9097], ["P", "2e", 0.1036, 0.25, 0.413], ["P", "2e", 0.6031, 0.25, 0.4133], ["P", "4f", 0.2024, 0.5022, 0.8178], ["P", "4f", 0.2936, 0.0023, 0.1822]], "relaxed_in": "r²SCAN", "starting_structure": "a measured one from the Crystallography Open Database"}, "ground_state": {"method": "r²SCAN", "program": "dft", "energy_above_hull_meV_per_atom": 0, "magnetic_order": "none"}, "notes_on_the_results": {"notes": ["The zone's boundary is listed only where a wave doubles the cell. The softest mode there has 73% of its kinetic energy on Ba, 15% on P and 12% on Si, and moves the atoms mostly along b.", "The remaining notes are on the crystal's structure and ground state.", "At its size, the gap in r²SCAN is typically 20 to 40% too narrow, by our tests, and can be under half the real one."]}, "run_times": {"this_property": ["r²SCAN single point, 196 runs: from 20 s (26 atoms, 96 k-points) to 1.9 min (52 atoms, 48 k-points) on 16 vCPUs (AMD EPYC), summing to 3.3 h.", "r²SCAN DFPT permittivity and Born charges with their ground state (26 atoms, 60 k-points, further k-points of its own for the field's response): 4.0 min on 16 vCPUs (AMD EPYC).", "phonopy, phonon spectrum and thermal properties from given force constants (26 atoms): 6 s on 4 vCPUs (AMD EPYC).", "phonopy, phonon density of states from given force constants (26 atoms): 3 s on 4 vCPUs (AMD EPYC).", "phonopy, phonon dispersion from given force constants (26 atoms): 2 s on 4 vCPUs (AMD EPYC).", "Together these used 55 vCPU-hours."]}}